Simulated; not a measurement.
{"formula": "Ba3La2Ti2Nb2O15", "space_group": "P-3m1", "property": "orbital make-up of the electronic states", "method": {"name": "r²SCAN, with Löwdin's projections of the states", "program": "our DFT code", "known_error": "In our tests on 61 crystals, our DFT code and VASP agreed within 0.05 eV on a centre and 1 point on a share nine times in ten, but another choice of orbitals often changes a share by 10 to 60% of itself, and typically moves a centre by 0.1 eV, or by 0.3 for an early metal's d and 0.7 for a metal's p."}, "notes": ["Our DFT code projects the states on free atoms' orbitals, made orthogonal by Löwdin's method, and our own script averages over energy, so counts and shares are approximate.", "A shell's centre is the mean energy of the middle 80% of its filled states, over all its element's atoms, and its marks are the means around their 10% and 90% points. Its count includes its share of the bonds, so a formally empty shell has one too.", "What a shell has below the lowest energy that is counted, as in the 2s bands of N, O and F, is left out, so its count can be short.", "Energies are from the valence-band top, and states are counted down to −12 eV, or −17 for Ba 5p. A shell may have gaps between its marks, so its centre is a mean and needn't be a level. Weight in a distant band can pull a mark far out, and the centre too.", "The shares of the highest filled and the lowest empty state are means over any states that are degenerate with them. Those within 0.3 eV can differ, since a flatter band nearby can outweigh that state.", "The rest of the states lies in shells that aren't named, such as most elements' outer s, or in no orbital, as between the atoms. Most metals' empty p shells aren't projected on, so their neighbours' counts and shares take in part of that weight.", "The empty d shell of Ba is projected on for the shares, and not for the counts.", "The d shells of Ba and La are wide enough to take in part of the neighbours' states, so their weight in the filled states can be too high.", "The f shell of La is empty in the free atom, so its count is mixed in from other states, and its weight in the filled states depends much on the projection.", "r²SCAN puts the empty f levels of La too low, so their share of the lowest empty states can be too high.", "These states are calculated without spin–orbit coupling, which would split Ba 5p.", "The remaining notes are on the crystal's structure and ground state.", "The gap in r²SCAN is typically 20 to 30% too narrow, by our tests."], "structure": {"cell": {"a": 5.666, "c": 11.586}, "sites": [["Ba", "1a", 0, 0, 0], ["Ba", "2d", "1/3", "2/3", 0.4231], ["La", "2d", "1/3", "2/3", 0.7877], ["Ti", "2d", "1/3", "2/3", 0.0976], ["Nb", "2c", 0, 0, 0.3078], ["O", "3e", 0.5, 0, 0], ["O", "6i", 0.169, 0.831, 0.1927], ["O", "6i", 0.1706, 0.8294, 0.6197]], "relaxed_in": "r²SCAN", "starting_structure": "a calculated one from the Materials Project"}, "values": {"filled_shells": {"Ba 5p": {"electrons_per_atom": 5.9, "centre_eV": -10.24, "lower_mark_eV": -10.8, "upper_mark_eV": -8.3}, "La 5d": {"electrons_per_atom": 1.1, "centre_eV": -2.61, "lower_mark_eV": -4.0, "upper_mark_eV": -1.0}, "La 4f": {"electrons_per_atom": 0.2, "centre_eV": -1.61, "lower_mark_eV": -3.4, "upper_mark_eV": -0.5}, "Ti 3d": {"electrons_per_atom": 2.0, "centre_eV": -2.99, "lower_mark_eV": -4.1, "upper_mark_eV": -1.4}, "Nb 4d": {"electrons_per_atom": 2.6, "centre_eV": -3.48, "lower_mark_eV": -4.2, "upper_mark_eV": -2.2}, "O 2p": {"electrons_per_atom": 5.0, "centre_eV": -1.99, "lower_mark_eV": -3.9, "upper_mark_eV": -0.5}}, "shares_within_0.3_eV_of_the_valence_band_top_percent": {"O 2p": 96, "Ba 5d": 1, "La 5d": 1, "La 4f": 1, "the rest": 1}, "shares_within_0.3_eV_of_the_conduction_band_bottom_percent": {"Ti 3d": 73, "O 2p": 10, "Nb 4d": 9, "La 5d": 3, "La 4f": 3, "Ba 5d": 1, "the rest": 1}, "shares_of_the_highest_filled_state_percent": {"O 2p": 98, "La 4f": 1, "the rest": 1}, "shares_of_the_lowest_empty_state_percent": {"Ti 3d": 74, "Nb 4d": 10, "O 2p": 7, "La 5d": 3, "La 4f": 1, "Ba 5d": 1, "the rest": 3}}, "ground_state": {"method": "r²SCAN", "program": "our DFT code", "energy_above_hull_meV_per_atom": 28, "magnetic_order": "none"}, "notes_on_the_results": {"notes": ["The highest energy at which Ba 5p holds most of the states is −9.45 eV, and the next band begins 5.00 eV above that."]}, "run_times": {"this_property": ["Our DFT code, r²SCAN single point with density of states, 2 runs (24 atoms, 75 k-points, 720-point k-mesh for the density of states): 27 to 28 s each on 16 vCPUs (AMD EPYC).", "Of these, the runs added for the analysis of the shells (methods run: r²SCAN) used 7.2 vCPU-minutes.", "Of these, the runs added for the analysis of the band edges (methods run: r²SCAN) used 7.5 vCPU-minutes.", "A calculation may also rest on runs that weren't added for it."]}}